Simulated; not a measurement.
{"formula": "IrSbSe", "space_group": "P2_13", "property": "spin–orbit splittings at the band edges", "method": {"name": "r²SCAN with spin–orbit coupling", "program": "dft", "known_error": "In our tests on 11 semiconductors with no atom heavier than tellurium, r²SCAN's split-off energies were typically 5% under the measured ones (in Carrier and Wei, arXiv:cond-mat/0403409), while its gaps are usually too narrow, and its spin splittings have had only one test against measurement (Sakano et al., arXiv:1205.3005)."}, "notes": ["The bands, and so the gap, were made self-consistent with spin–orbit coupling, with no atom moved.", "Coordinates of k are in the reciprocal axes of the conventional cell.", "The remaining notes are on the crystal's structure and ground state.", "The gap in r²SCAN is typically 20 to 30% too narrow, by our tests."], "values": {"r²SCAN_gap_without_the_coupling_eV": 1.48, "r²SCAN_gap_with_the_coupling_eV": 1.4, "valence_top_at": "near k = (0.38, 0.35, 0)", "conduction_bottom_at": "near k = (0.19, 0, 0.17)", "valence_spin_splitting_meV": 170, "conduction_spin_splitting_meV": 72}, "structure": {"cell": {"a": 6.229}, "sites": [["Ir", "4a", 0.254, 0.254, 0.254], ["Sb", "4a", 0.626, 0.626, 0.626], ["Se", "4a", 0.8703, 0.8703, 0.8703]], "relaxed_in": "r²SCAN", "starting_structure": "a calculated one from the Materials Project"}, "ground_state": {"method": "r²SCAN", "program": "dft", "energy_above_hull_meV_per_atom": 0, "magnetic_order": "none"}, "notes_on_the_results": {"notes": ["Without the coupling, neither edge is a threefold level that lies clear of the other bands, so no split-off energy is given.", "Spins at the valence edge: the band's two branches lie 172 meV apart. The edge lies 0.193 Å⁻¹ from M, where time reversal makes them meet, and 293 meV higher than the band there. That is more than the splitting, so the edge has been moved by something else, and no linear coefficient describes it.", "Spins at the conduction edge: the band's two branches lie 72 meV apart. The edge is a valley away from the k-points at which time reversal makes them meet, so it has no linear coefficient."]}, "run_times": {"this_property": ["r²SCAN+SOC single point with band energies (12 atoms, 54 k-points, with a search for the band edges over many further k-points): 31 s on 16 vCPUs (AMD EPYC)."]}}